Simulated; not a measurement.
{"formula": "C20H12N6O2", "space_group": "P2_1/c", "property": "relaxed structure and formation energy", "method": {"name": "r²SCAN+rVV10", "program": "dft", "known_error": "On molecular and organic crystals with hydrogen in our tests, none with a Hubbard U, it put 14 formation energies 0.1 eV per atom below their measured enthalpies, and made volumes 5% too small, on average. Its competing phases and elements may have used any of our builds. Put on one zero, their energies agreed within 0.13 meV per atom in nine of ten, but about one magnetic run in fifty ended in another state."}, "notes": ["The hull is built from a list of measured and predicted phases of these elements, in the same method. Most of those were relaxed by a learned potential and then loosely by DFT, which in a few left the potential's cell as it was.", "The formation energy leaves out zero-point energy, which matters with so much hydrogen.", "The cohesive energy is relative to free atoms, and not to free molecules.", "An organic compound can lie far above the hull and still keep, since its bonds change only over high barriers.", "The groups are judged by their atoms' distances, and leave out bonds to metals.", "A label such as C1 counts that element's sites, in the structure's order.", "The formation energy is relative to graphite, H₂ molecules, O₂ molecules and N₂ molecules.", "Our list of phases has no other structure of this formula, so none was compared.", "In a crystal of molecules, the gap in r²SCAN+rVV10 was typically 35 to 45% narrower than by G₀W₀ in our tests."], "structure": {"cell": {"a": 6.292, "b": 7.269, "c": 17.913, "beta": 103.2}, "sites": [["C", "4e", 0.0207, 0.0348, 0.1783], ["C", "4e", 0.0332, 0.0338, 0.4265], ["C", "4e", 0.1133, 0.5143, 0.6181], ["C", "4e", 0.1464, 0.0657, 0.5648], ["C", "4e", 0.1809, 0.1001, 0.4916], ["C", "4e", 0.3017, 0.5928, 0.7668], ["C", "4e", 0.3117, 0.6084, 0.6344], ["C", "4e", 0.372, 0.2007, 0.4839], ["C", "4e", 0.4096, 0.6473, 0.7109], ["C", "4e", 0.4048, 0.669, 0.5719], ["H", "4e", 0.0297, 0.0201, 0.0602], ["H", "4e", 0.059, 0.0579, 0.3694], ["H", "4e", 0.1339, 0.608, 0.3334], ["H", "4e", 0.2607, 0.1187, 0.6148], ["H", "4e", 0.3704, 0.6239, 0.8269], ["H", "4e", 0.4357, 0.2192, 0.7737], ["O", "4e", 0.4024, 0.2395, 0.4129], ["N", "4e", 0.1108, 0.5036, 0.7517], ["N", "4e", 0.3235, 0.653, 0.4986], ["N", "4e", 0.4674, 0.7379, 0.4623]], "relaxed_in": "r²SCAN+rVV10", "before_relaxation": {"source": "a measured one from the Crystallography Open Database", "space_group": "P2_1/c", "cell": {"a": 6.242, "b": 7.697, "c": 18.106, "beta": 103.39}, "sites": [["C", "4e", 0.0318, 0.0212, 0.1784], ["C", "4e", 0.0375, 0.0288, 0.4285], ["C", "4e", 0.1219, 0.5236, 0.6185], ["C", "4e", 0.1406, 0.0676, 0.5636], ["C", "4e", 0.18, 0.0969, 0.4923], ["C", "4e", 0.3027, 0.6127, 0.7625], ["C", "4e", 0.3119, 0.6193, 0.6325], ["C", "4e", 0.3716, 0.1976, 0.4855], ["C", "4e", 0.4051, 0.6636, 0.7068], ["C", "4e", 0.4047, 0.6759, 0.5697], ["H", "4e", 0.0514, 0.009, 0.0684], ["H", "4e", 0.0643, 0.048, 0.3803], ["H", "4e", 0.0974, 0.579, 0.3314], ["H", "4e", 0.2414, 0.11, 0.6064], ["H", "4e", 0.3636, 0.642, 0.8136], ["H", "4e", 0.468, 0.222, 0.78], ["O", "4e", 0.4045, 0.2306, 0.415], ["N", "4e", 0.1175, 0.5203, 0.7498], ["N", "4e", 0.3269, 0.6534, 0.4979], ["N", "4e", 0.4756, 0.7372, 0.4615]]}}, "values": {"formation_energy_eV_per_atom": 0.008, "energy_above_hull_meV_per_atom": 289, "cohesive_energy_eV_per_atom": 5.41, "band_gap_eV": 2.46, "gap_is_direct": false, "least_direct_gap_eV": 2.48, "density_g_per_cm3": 1.53, "volume_Å3_per_atom": 9.97, "magnetic_order": "none", "covalent_groups_of_non_metals_per_formula_unit": {"C20H12N6O2": 1}, "dimensions_of_bonding": 0, "is_polar": false, "nearest_neighbours_Å": {"C–H": 1.08, "C–N": 1.3, "C–O": 1.36, "C–C": 1.38}, "neighbours": {"C1 and C6": "1 H at 1.09 Å, 1 N at 1.34 Å and 1 C at 1.38 to 1.39 Å (N–C–C 124°)", "C2, C3, C4 and C9": "1 H at 1.08 to 1.09 Å and 2 C at 1.38 to 1.40 Å (C–C–C 118 to 120°)", "C5 and C7": "3 C at 1.39 to 1.45 Å", "C8 and C10": "1 N at 1.30 Å, 1 O at 1.36 Å and 1 C at 1.44 to 1.45 Å", "H1, H2, H3, H4, H5 and H6": "1 C at 1.08 to 1.09 Å", "O": "2 C at 1.36 Å (103° apart)", "N1": "2 C at 1.34 Å (117° apart)", "N2 and N3": "1 C at 1.30 Å and 1 N at 1.38 Å (C–N–N 107°)"}, "lowest_mixture_of_other_formulas": [{"formula": "C", "share_of_atoms": 0.438}, {"formula": "NH4CH2O2N", "space_group": "Ibam", "share_of_atoms": 0.275, "formation_energy_eV_per_atom": -0.731, "structure_is_from": "the Materials Project"}, {"formula": "C3H6N6", "space_group": "P2_1/c", "share_of_atoms": 0.188, "formation_energy_eV_per_atom": -0.23}, {"formula": "NH3", "space_group": "P2_13", "share_of_atoms": 0.1, "formation_energy_eV_per_atom": -0.365, "structure_is_from": "the Materials Project"}], "energy_above_that_mixture_meV_per_atom": 289}, "measured": ["Measured at 183 K: a = 6.242 Å, b = 7.697 Å, c = 18.106 Å and β = 103.39° (Zhou and Song, Acta Crystallographica E, 2009; COD 2224368). The relaxed volume is 5.8% smaller. In the measured cell, the relaxed fractional coordinates put every atom but H within 0.18 Å of its measured place, and every H within 0.32 Å. A measured place of H is often rough, above all where it was found with X-rays, which hardly see H and put it too near the atom that it is bonded to."], "notes_on_the_results": {"notes": ["DFT reaches this structure both by itself and after a learned potential has taken the relaxation's first steps. No distortion of lower symmetry was looked for, except any that an order of spins or orbitals brings, so the crystal may be unstable against one.", "Its volume ends 6% smaller than in the measured structure from which it began. The calculation leaves out thermal and zero-point expansion.", "The strongest bonds, judged by their lengths, form separate C₂₀H₁₂O₂N₆ groups, and the shortest contact between those is H–H at 2.12 Å. Between atoms other than H it is N–N at 3.14 Å.", "No moments survive from a start with parallel spins.", "The band gap is indirect, from the zone-boundary point k = (0.5, 0.5, −0.5) to Γ. The least direct gap lies at Γ. Here k is in the reciprocal axes of the conventional cell."]}, "run_times": {"relaxation_and_ground_state": ["The learned potential PET-MAD, first guess at the structure, which DFT may not use (80 atoms): 48 s on 4 vCPUs (AMD EPYC).", "r²SCAN+rVV10 single point, 2 runs (80 atoms, 12 k-points, spin-polarised): 15 to 16 s each on 16 vCPUs (Intel Xeon).", "r²SCAN+rVV10 relaxation, 4 runs (80 atoms): from 8 s (12 k-points, 2 steps) to 50 s (12 k-points, 14 steps) on 16 vCPUs, summing to 2.0 min.", "r²SCAN+rVV10 single point with band energies, 3 runs (80 atoms, 12 k-points): from 15 s (bands at 35 k-points) to 42 s (bands at 57 k-points) on 16 vCPUs, summing to 72 s.", "Together these used 62 vCPU-minutes."]}}